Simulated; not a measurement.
{"formula": "YZr2Rh3", "space_group": "P4/mmm", "property": "Bader charges", "method": {"name": "r²SCAN, with Bader's analysis of the density", "program": "our DFT code", "known_error": "In our tests on over 100 crystals, our DFT code's and VASP's mean charges of an element differed by 0.01 e in the median, and by about 0.3 e at most, in perchlorates, where our DFT code's match a calculation with all the electrons."}, "notes": ["Sites are numbered by element in the order of the structure's list, and are given only where an element's atoms differ by 0.05 e or more.", "A Bader charge is not an oxidation state: in a salt it's usually smaller, and in an alloy it also counts how the atoms share the space.", "Our own script averages the atoms' charges, and gives any maximum of the density on a bond between two like atoms of a non-metal or metalloid to those atoms.", "Electrons between the atoms, as in an electride, count as an atom's unless the density has a maximum there."], "structure": {"cell": {"a": 3.284, "c": 10.339}, "sites": [["Y", "1a", 0, 0, 0], ["Zr", "2g", 0, 0, 0.3377], ["Rh", "1d", 0.5, 0.5, 0.5], ["Rh", "2h", 0.5, 0.5, 0.1947]], "relaxed_in": "r²SCAN", "starting_structure": "a calculated one from the Alexandria database"}, "values": {"mean_charges_e": {"Y": 1.59, "Zr": 1.63, "Rh": -1.61}, "charges_of_unlike_sites_e": {"Rh1": -1.51, "Rh2": -1.67}, "mean_basin_volumes_Å3": {"Y": 15.3, "Zr": 13.2, "Rh": 23.2}}, "ground_state": {"method": "r²SCAN", "program": "our DFT code", "energy_above_hull_meV_per_atom": 29, "magnetic_order": "none"}, "run_times": {"this_property": ["Our DFT code, r²SCAN single point with Bader charges (6 atoms, 768 k-points): 13 s on 4 vCPUs (AMD EPYC)."]}}